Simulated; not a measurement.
{"formula": "MgAl4", "space_group": "Immm", "property": "optical response and colour of a metal", "method": {"name": "r²SCAN", "program": "dft", "known_error": "In our tests on 21 metals, its reflectance near 633 nm missed the measured one by 4 percentage points in the median, but by 19 to 28 in copper, TiN and AuAl₂, and in an earlier test by 38 in VN."}, "notes": ["The spectrum is that of independent particles, without local fields or spin–orbit coupling. The free electrons' damping isn't calculated, but taken as 0.1 eV. The transitions between bands are smeared by 0.1 eV, and their lifetimes, which would smooth peaks and dips, are left out.", "A reflectance is a flat surface's at normal incidence, and the colour is that of its mirror reflection in daylight. They and ε are means over polarisations. The film is free-standing and has that mean ε, and the sunlight is AM1.5G. The sphere is far smaller than the wavelength, and a value for a range is a mean over photon energy. The dip is the lowest clear local minimum from 390 to 750 nm, and its place is only rough.", "The lowest plasmon is taken as the first energy at which ε₁ rises through zero with an ε₂ under 2, or under 5 if that zero is sharp. The strongest peak of energy loss can lie far higher. Over 8 eV ε₁ often grazes zero, so the plasmon can be many eV wide, and another zero could have counted. Its energy hasn't been tested against measurement."], "structure": {"cell": {"a": 2.886, "b": 4.063, "c": 14.586}, "sites": [["Mg", "2a", 0, 0, 0], ["Al", "4i", 0, 0, 0.2008], ["Al", "4i", 0, 0, 0.3932]], "relaxed_in": "r²SCAN", "starting_structure": "a calculated one from the Alexandria database"}, "values": {"unscreened_plasma_energy_of_free_electrons_eV": 10.44, "least_unscreened_plasma_energy_over_polarisations_eV": 10.1, "polarisation_of_plasmon_and_onset": "none, as they are those of the mean ε", "lowest_plasmon_eV": 14.95, "interband_onset_eV": null, "reflectance_percent": {"450 nm": 89, "550 nm": 88, "633 nm": 88, "650 nm": 87}, "permittivity_at_633_nm": {"ε1": -50, "ε2": 28}, "dip_in_reflectance": {"wavelength_nm": 740, "reflectance_percent": 82}, "interband_ε2": {"0.5 eV": 114, "0.75 eV": 83, "1 eV": 46, "1.25 eV": 41, "1.5 eV": 32, "2 eV": 24, "3 eV": 6.8, "5 eV": 1.4}, "plasmonic_quality_−ε1/ε2_at_633_nm": 1.8, "colour_CIELAB": {"L*": 95, "a*": 0, "b*": 0, "C*": 0}, "sunlight_absorbed_by_an_opaque_piece_percent": 11, "daylight_through_a_10_nm_film_percent": 9, "width_of_hyperbolic_range_eV": 0.0, "absorption_of_a_small_sphere_in_water_um2_per_um3": {"400 to 700 nm": 3.4, "700 to 1350 nm": 1.1}, "mean_interband_ε2_from_800_to_2500_nm": 59}, "ground_state": {"method": "r²SCAN", "program": "dft", "energy_above_hull_meV_per_atom": 32, "magnetic_order": "none"}, "notes_on_the_results": {"notes": ["The free electrons' plasma energy is 10.44 eV (10.5 along a, 10.7 along b and 10.1 along c). With the transitions between bands, the lowest plasmon lies at 14.95 eV, where the mean ε₁ rises through zero and ε₂, with the free electrons' part, is 0.05.", "The mean ε₂ of the transitions between bands is already over 1 at 0.3 eV, the lowest energy that is looked at, so no onset is given. A clear window, in which it stays under 1 just above the plasmon, is looked for only where the plasmon lies under 5 eV.", "At 633 nm, depending on the polarisation, it reflects 90% along a, 86% along b and 88% along c, a contrast of 4 points.", "Between 0.5 and 5 eV, a small sphere of it in water absorbs with its most prominent peak at 1.64 eV, where its cross-section for each volume is 2.5 μm² per μm³ and ε is −19 + 31i for the polarisation that absorbs most. By 5 eV that cross-section has risen further, to 33. The sphere's plasmon needs ε₁ near −3.5 and a small ε₂."]}, "run_times": {"this_property": ["r²SCAN single point with independent-particle optics (5 atoms, 675 k-points, 40 bands, k·p interpolation between the k-points): 78 s on 4 vCPUs (AMD EPYC)."]}}